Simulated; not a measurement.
{"series": "Ions by the loss of Cl from ZrCl₄₋ₙ(OH)ₙ, in the gas", "what_changes": "the number of Cl ligands that OH replaces, n", "about": "These values are gathered from the members' own records, and the series may have further members that aren't given here. A pair of members is compared in the methods that have both. The methods disagree on it if two put it in opposite orders, each by more than any stated margin, and it's otherwise too close to tell if one is within that margin. Signs are counted likewise. A percentage is null where the mean size is within the margin. Agreement between methods doesn't show that they're right.", "quantities": [{"quantity": "the threshold at 0 K of dissociative attachment, with the electron on what is lost, in eV", "methods_and_checks": ["A threshold is the least energy that an electron has to bring for the parts at rest, with no barrier or resonance calculated, and a negative one means that the step gives out energy. Single points in PySCF, in a triple-zeta basis with diffuse functions (quadruple zeta for CCSD(T)), on ωB97X-D3(BJ) structures, with a shared spin–orbit shift and, unless the value is vertical, zero-point energy. A member may never have been made. Each ion has the lowest form that any start reached. Other isomers weren't searched for, and may lie lower. Thresholds of attachment aren't checked against measurements."], "members": [{"member": "e⁻ + ZrCl4 → ZrCl3 + Cl⁻", "ωB97M-V": 1.27, "PBE0-D3(BJ)": 1.34, "r²SCAN-D4": 1.37, "B2GP-PLYP-D3(BJ)": 1.43, "CCSD(T)": 1.36}, {"member": "e⁻ + ZrCl2(OH)2 → ZrCl(OH)2 + Cl⁻", "ωB97M-V": 1.46, "PBE0-D3(BJ)": 1.49, "r²SCAN-D4": 1.5, "B2GP-PLYP-D3(BJ)": 1.57, "CCSD(T)": 1.52}, {"member": "e⁻ + ZrCl(OH)3 → Zr(OH)3 + Cl⁻", "ωB97M-V": 1.57, "PBE0-D3(BJ)": 1.57, "r²SCAN-D4": 1.57, "B2GP-PLYP-D3(BJ)": 1.65, "CCSD(T)": 1.6}], "agreement": {"margin": 0.05, "all methods": {"on_each_member's_sign": {"agree": 3, "disagree": 0}, "on_each_pair's_order": {"agree": 3, "disagree": 0}}, "PBE0-D3(BJ) against ωB97M-V": {"on_each_member's_sign": {"agree": 3, "disagree": 0}, "on_each_pair's_order": {"agree": 3, "disagree": 0}, "mean_difference": 0.0333, "mean_absolute_difference_as_percent_of_the_mean_size": 2.3, "mean_absolute_difference_in_changes_between_members_as_percent_of_their_mean_size": 23.3}, "r²SCAN-D4 against ωB97M-V": {"on_each_member's_sign": {"agree": 3, "disagree": 0}, "on_each_pair's_order": {"agree": 3, "disagree": 0}, "mean_difference": 0.0467, "mean_absolute_difference_as_percent_of_the_mean_size": 3.3, "mean_absolute_difference_in_changes_between_members_as_percent_of_their_mean_size": 33.3}, "B2GP-PLYP-D3(BJ) against ωB97M-V": {"on_each_member's_sign": {"agree": 3, "disagree": 0}, "on_each_pair's_order": {"agree": 3, "disagree": 0}, "mean_difference": 0.117, "mean_absolute_difference_as_percent_of_the_mean_size": 8.1, "mean_absolute_difference_in_changes_between_members_as_percent_of_their_mean_size": 26.7}, "CCSD(T) against ωB97M-V": {"on_each_member's_sign": {"agree": 3, "disagree": 0}, "on_each_pair's_order": {"agree": 3, "disagree": 0}, "mean_difference": 0.06, "mean_absolute_difference_as_percent_of_the_mean_size": 4.2, "mean_absolute_difference_in_changes_between_members_as_percent_of_their_mean_size": 20.0}}}, {"quantity": "the threshold at 0 K of dissociative ionisation, in eV", "methods_and_checks": ["A threshold is the least energy that an electron has to bring for the parts at rest, with no barrier or resonance calculated, and a negative one means that the step gives out energy. Single points in PySCF, in a triple-zeta basis with diffuse functions (quadruple zeta for CCSD(T)), on ωB97X-D3(BJ) structures, with a shared spin–orbit shift and, unless the value is vertical, zero-point energy. A member may never have been made. Each ion has the lowest form that any start reached. Other isomers weren't searched for, and may lie lower. The check that follows covers only the members that are marked as within it. On 16 measured thresholds of dissociative ionisation (of halomethanes, three hydrides and three carbonyls), ωB97M-V is off by a mean of 0.25 eV (2.1%), which passes the limit of 3% that was set beforehand, as do its trends."], "members": [{"member": "e⁻ + ZrCl4 → ZrCl3⁺ + Cl + 2 e⁻", "ωB97M-V": 12.74, "PBE0-D3(BJ)": 12.68, "r²SCAN-D4": 12.72, "B2GP-PLYP-D3(BJ)": 12.76, "CCSD(T)": 12.77}, {"member": "e⁻ + ZrCl2(OH)2 → ZrCl(OH)2⁺ + Cl + 2 e⁻", "ωB97M-V": 11.92, "PBE0-D3(BJ)": 11.86, "r²SCAN-D4": 11.91, "B2GP-PLYP-D3(BJ)": 11.95, "CCSD(T)": 11.96}, {"member": "e⁻ + ZrCl(OH)3 → Zr(OH)3⁺ + Cl + 2 e⁻", "ωB97M-V": 11.48, "PBE0-D3(BJ)": 11.42, "r²SCAN-D4": 11.48, "B2GP-PLYP-D3(BJ)": 11.51, "CCSD(T)": 11.52}], "agreement": {"margin": 0.05, "all methods": {"on_each_member's_sign": {"agree": 3, "disagree": 0}, "on_each_pair's_order": {"agree": 3, "disagree": 0}}, "PBE0-D3(BJ) against ωB97M-V": {"on_each_member's_sign": {"agree": 3, "disagree": 0}, "on_each_pair's_order": {"agree": 3, "disagree": 0}, "mean_difference": -0.06, "mean_absolute_difference_as_percent_of_the_mean_size": 0.5, "mean_absolute_difference_in_changes_between_members_as_percent_of_their_mean_size": 0.0}, "r²SCAN-D4 against ωB97M-V": {"on_each_member's_sign": {"agree": 3, "disagree": 0}, "on_each_pair's_order": {"agree": 3, "disagree": 0}, "mean_difference": -0.01, "mean_absolute_difference_as_percent_of_the_mean_size": 0.1, "mean_absolute_difference_in_changes_between_members_as_percent_of_their_mean_size": 1.6}, "B2GP-PLYP-D3(BJ) against ωB97M-V": {"on_each_member's_sign": {"agree": 3, "disagree": 0}, "on_each_pair's_order": {"agree": 3, "disagree": 0}, "mean_difference": 0.0267, "mean_absolute_difference_as_percent_of_the_mean_size": 0.2, "mean_absolute_difference_in_changes_between_members_as_percent_of_their_mean_size": 0.8}, "CCSD(T) against ωB97M-V": {"on_each_member's_sign": {"agree": 3, "disagree": 0}, "on_each_pair's_order": {"agree": 3, "disagree": 0}, "mean_difference": 0.0367, "mean_absolute_difference_as_percent_of_the_mean_size": 0.3, "mean_absolute_difference_in_changes_between_members_as_percent_of_their_mean_size": 0.8}}}, {"quantity": "the threshold at 0 K of dissociative attachment, with the electron on what remains, in eV", "methods_and_checks": ["A threshold is the least energy that an electron has to bring for the parts at rest, with no barrier or resonance calculated, and a negative one means that the step gives out energy. Single points in PySCF, in a triple-zeta basis with diffuse functions (quadruple zeta for CCSD(T)), on ωB97X-D3(BJ) structures, with a shared spin–orbit shift and, unless the value is vertical, zero-point energy. A member may never have been made. Each ion has the lowest form that any start reached. Other isomers weren't searched for, and may lie lower. Thresholds of attachment aren't checked against measurements."], "members": [{"member": "e⁻ + ZrCl4 → ZrCl3⁻ + Cl", "note": "The methods disagree on the spin of ZrCl3⁻: the triplet is lower in PBE0-D3(BJ), by up to 0.02 eV. The relaxed ZrCl3⁻ is taken as the singlet in every method. In the reference determinant of B2GP-PLYP-D3(BJ), ZrCl3⁻ is a mixture of spins (⟨S²⟩ is 0.62, against 0.00 for a pure singlet), which makes B2GP-PLYP-D3(BJ) less sure.", "ωB97M-V": 3.44, "PBE0-D3(BJ)": 3.57, "r²SCAN-D4": 3.66, "B2GP-PLYP-D3(BJ)": 3.63, "CCSD(T)": 3.43}, {"member": "e⁻ + ZrCl2(OH)2 → ZrCl(OH)2⁻ + Cl", "ωB97M-V": 4.45, "PBE0-D3(BJ)": 4.48, "r²SCAN-D4": 4.58, "B2GP-PLYP-D3(BJ)": 4.45, "CCSD(T)": 4.32}, {"member": "e⁻ + ZrCl(OH)3 → Zr(OH)3⁻ + Cl", "ωB97M-V": 4.93, "PBE0-D3(BJ)": 4.88, "r²SCAN-D4": 4.97, "B2GP-PLYP-D3(BJ)": 4.88, "CCSD(T)": 4.75}], "agreement": {"margin": 0.05, "all methods": {"on_each_member's_sign": {"agree": 3, "disagree": 0}, "on_each_pair's_order": {"agree": 3, "disagree": 0}}, "PBE0-D3(BJ) against ωB97M-V": {"on_each_member's_sign": {"agree": 3, "disagree": 0}, "on_each_pair's_order": {"agree": 3, "disagree": 0}, "mean_difference": 0.0367, "mean_absolute_difference_as_percent_of_the_mean_size": 1.6, "mean_absolute_difference_in_changes_between_members_as_percent_of_their_mean_size": 12.1}, "r²SCAN-D4 against ωB97M-V": {"on_each_member's_sign": {"agree": 3, "disagree": 0}, "on_each_pair's_order": {"agree": 3, "disagree": 0}, "mean_difference": 0.13, "mean_absolute_difference_as_percent_of_the_mean_size": 3.0, "mean_absolute_difference_in_changes_between_members_as_percent_of_their_mean_size": 12.1}, "B2GP-PLYP-D3(BJ) against ωB97M-V": {"on_each_member's_sign": {"agree": 3, "disagree": 0}, "on_each_pair's_order": {"agree": 3, "disagree": 0}, "mean_difference": 0.0467, "mean_absolute_difference_as_percent_of_the_mean_size": 1.9, "mean_absolute_difference_in_changes_between_members_as_percent_of_their_mean_size": 16.1}, "CCSD(T) against ωB97M-V": {"on_each_member's_sign": {"agree": 3, "disagree": 0}, "on_each_pair's_order": {"agree": 3, "disagree": 0}, "mean_difference": -0.107, "mean_absolute_difference_as_percent_of_the_mean_size": 2.5, "mean_absolute_difference_in_changes_between_members_as_percent_of_their_mean_size": 11.4}}}]}